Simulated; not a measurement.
{"formula": "Ho(TeO3)Cl", "space_group": "Pnma", "property": "orbital make-up of the electronic states", "method": {"name": "r²SCAN, with Löwdin's projections of the states", "program": "our DFT code", "known_error": "In our tests on 61 crystals, our DFT code and VASP agreed within 0.05 eV on a centre and 1 point on a share nine times in ten, but another choice of orbitals often changes a share by 10 to 60% of itself, and typically moves a centre by 0.1 eV, or by 0.3 for an early metal's d and 0.7 for a metal's p."}, "notes": ["Our DFT code projects the states on free atoms' orbitals, made orthogonal by Löwdin's method, and our own script averages over energy, so counts and shares are approximate.", "A shell's centre is the mean energy of the middle 80% of its filled states, over all its element's atoms, and its marks are the means around their 10% and 90% points. Its count includes its share of the bonds, so a formally empty shell has one too.", "What a shell has below the lowest energy that is counted, as in the 2s bands of N, O and F, is left out, so its count can be short.", "Energies are from the valence-band top, and states are counted down to −12 eV, or −17 for Te 5s. A shell may have gaps between its marks, so its centre is a mean and needn't be a level. Weight in a distant band can pull a mark far out, and the centre too.", "The shares of the highest filled and the lowest empty state are means over any states that are degenerate with them. Those within 0.3 eV can differ, since a flatter band nearby can outweigh that state.", "The rest of the states lies in shells that aren't named, such as most elements' outer s, or in no orbital, as between the atoms. Most metals' empty p shells aren't projected on, so their neighbours' counts and shares take in part of that weight.", "The d shell of Ho is wide enough to take in part of the neighbours' states, so its weight in the filled states can be too high.", "These states are calculated without spin–orbit coupling, which would split Te 5p.", "The remaining notes are on the crystal's structure and ground state.", "Ho is calculated as trivalent, with its 4f electrons held in the core, so their moment and levels are left out. Its PAW file is pslibrary's, regenerated with an added f projector that was set by agreement with VASP.", "The gap in r²SCAN is usually too narrow, but the 4f levels that are left out, above all Pr's and Tb's, can really lie inside a wide gap, and make the real one narrower still.", "The ground state's values with spin–orbit coupling are our DFT code's without it, plus the changes that VASP finds in r²SCAN, since our DFT code can't add it with our PAW files that hold 4f electrons in the core."], "values": {"filled_shells": {"Ho 5d": {"electrons_per_atom": 1.2, "centre_eV": -2.51, "lower_mark_eV": -4.8, "upper_mark_eV": -1.0}, "Te 5s": {"electrons_per_atom": 1.3, "centre_eV": -7.52, "lower_mark_eV": -9.2, "upper_mark_eV": -0.5}, "Te 5p": {"electrons_per_atom": 1.9, "centre_eV": -3.68, "lower_mark_eV": -4.6, "upper_mark_eV": -0.8}, "Cl 3p": {"electrons_per_atom": 5.6, "centre_eV": -1.27, "lower_mark_eV": -2.4, "upper_mark_eV": -0.5}, "O 2p": {"electrons_per_atom": 4.9, "centre_eV": -2.09, "lower_mark_eV": -4.8, "upper_mark_eV": -0.5}}, "shares_within_0.3_eV_of_the_valence_band_top_percent": {"O 2p": 56, "Cl 3p": 21, "Te 5s": 9, "Te 5p": 9, "Ho 5d": 2, "the rest": 3}, "shares_within_0.3_eV_of_the_conduction_band_bottom_percent": {"Te 5p": 59, "O 2p": 18, "Ho 5d": 7, "Cl 3p": 1, "the rest": 15}, "shares_of_the_highest_filled_state_percent": {"O 2p": 63, "Cl 3p": 12, "Te 5p": 10, "Te 5s": 10, "Ho 5d": 3, "the rest": 2}, "shares_of_the_lowest_empty_state_percent": {"Te 5p": 61, "O 2p": 18, "Ho 5d": 5, "Cl 3p": 1, "the rest": 15}}, "structure": {"cell": {"a": 7.381, "b": 6.936, "c": 9.04}, "sites": [["Ho", "4c", 0.0914, 0.25, 0.0362], ["Te", "4c", 0.1857, 0.25, 0.6306], ["Cl", "4c", 0.4239, 0.25, 0.1904], ["O", "4c", 0.2407, 0.25, 0.8299], ["O", "8d", 0.143, 0.5663, 0.0667]], "relaxed_in": "r²SCAN", "starting_structure": "a measured one from the Crystallography Open Database"}, "ground_state": {"method": "r²SCAN", "program": "our DFT code", "energy_above_hull_meV_per_atom": 0, "magnetic_order_without_4f_moments": "none"}, "run_times": {"this_property": ["Our DFT code, r²SCAN single point with density of states (24 atoms, 48 k-points, 384-point k-mesh for the density of states): 44 s on 16 vCPUs (AMD EPYC)."]}}